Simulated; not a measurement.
{"formula": "AuHfN", "space_group": "Pmmn", "property": "band gap", "method": {"name": "HSE06, without phonons or spin–orbit coupling, but for the values that name the coupling", "program": "dft", "known_error": "In our tests HSE06 closed several narrow gaps, of up to 0.3 eV, and an optical one of 0.75 eV. A zero can also be false where the real crystal has a lower symmetry."}, "notes": ["The calculation keeps the crystal's symmetry, so it could miss a gap that needs orbitals or charges to order, or atoms to pair."], "structure": {"origin_choice": 2, "cell": {"a": 3.708, "b": 4.032, "c": 6.404}, "sites": [["Au", "2a", 0.25, 0.25, 0.0001], ["Hf", "2b", 0.25, 0.75, 0.636], ["N", "2a", 0.25, 0.25, 0.5226]], "relaxed_in": "r²SCAN", "starting_structure": "a calculated one from the Alexandria database"}, "values": {"band_gap_eV": 0.0, "band_gap_with_spin_orbit_eV": 0.0}, "ground_state": {"method": "r²SCAN", "program": "dft", "energy_above_hull_meV_per_atom": 39, "band_gap_eV": 0.0, "band_gap_with_spin_orbit_eV": 0.0, "magnetic_order": "none"}, "notes_on_the_results": {"notes": ["When HSE06 is made self-consistent with spin–orbit coupling, there is still no gap."]}, "run_times": {"this_property": ["HSE06 single point with band energies (6 atoms, 192 k-points, bands at 7 k-points): 22 s on 16 vCPUs (AMD EPYC).", "r²SCAN+SOC single point with band energies (6 atoms, 280 k-points, with a search for the band edges over many further k-points): 18 s on 16 vCPUs (AMD EPYC).", "HSE06+SOC single point with band energies (6 atoms, 192 k-points, bands at 5 k-points): 2.9 min on 16 vCPUs (AMD EPYC).", "Together these used 56 vCPU-minutes."]}}